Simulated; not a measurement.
{"formula": "YMgAgZn", "space_group": "F-43m", "property": "optical response and colour of a metal", "method": {"name": "r²SCAN", "program": "dft", "known_error": "In our tests on 21 metals, its reflectance near 633 nm missed the measured one by 4 percentage points in the median, but by 19 to 28 in copper, TiN and AuAl₂, and in an earlier test by 38 in VN."}, "notes": ["The spectrum is that of independent particles, without local fields or spin–orbit coupling. The free electrons' damping isn't calculated, but taken as 0.1 eV. The transitions between bands are smeared by 0.1 eV, and their lifetimes, which would smooth peaks and dips, are left out.", "A reflectance is a flat surface's at normal incidence, and the colour is that of its mirror reflection in daylight. They and ε are means over polarisations. The film is free-standing and has that mean ε, and the sunlight is AM1.5G. The sphere is far smaller than the wavelength, and a value for a range is a mean over photon energy. The dip is the lowest clear local minimum from 390 to 750 nm, and its place is only rough.", "r²SCAN puts the filled d bands of Ag too high, so any transitions from them begin too low, in a true metal by some tenths of an eV.", "The lowest plasmon is taken as the first energy at which ε₁ rises through zero with an ε₂ under 2, or under 5 if that zero is sharp. The strongest peak of energy loss can lie far higher. Over 8 eV ε₁ often grazes zero, so the plasmon can be many eV wide, and another zero could have counted. Its energy hasn't been tested against measurement."], "values": {"unscreened_plasma_energy_of_free_electrons_eV": 5.04, "lowest_plasmon_eV": 11.91, "interband_onset_eV": null, "reflectance_percent": {"450 nm": 42, "550 nm": 33, "633 nm": 52, "650 nm": 56}, "permittivity_at_633_nm": {"ε1": -3.9, "ε2": 7.5}, "dip_in_reflectance": {"wavelength_nm": 530, "reflectance_percent": 30}, "interband_ε2": {"0.5 eV": 48, "0.75 eV": 41, "1 eV": 29, "1.25 eV": 23, "1.5 eV": 18, "2 eV": 7.2, "3 eV": 19, "5 eV": 6.0}, "plasmonic_quality_−ε1/ε2_at_633_nm": 0.52, "colour_CIELAB": {"L*": 68, "a*": 18, "b*": -5, "C*": 19}, "sunlight_absorbed_by_an_opaque_piece_percent": 40, "daylight_through_a_10_nm_film_percent": 49, "absorption_of_a_small_sphere_in_water_um2_per_um3": {"400 to 700 nm": 20, "700 to 1350 nm": 5.9}, "mean_interband_ε2_from_800_to_2500_nm": 31}, "structure": {"cell": {"a": 6.881}, "sites": [["Y", "4a", 0, 0, 0], ["Mg", "4b", 0.5, 0.5, 0.5], ["Ag", "4c", 0.25, 0.25, 0.25], ["Zn", "4d", 0.75, 0.75, 0.75]], "relaxed_in": "r²SCAN", "starting_structure": "a calculated one from the Alexandria database"}, "ground_state": {"method": "r²SCAN", "program": "dft", "energy_above_hull_meV_per_atom": 2, "magnetic_order": "none"}, "notes_on_the_results": {"notes": ["The mean ε₁ first rises through zero at 2.22 eV, but with an ε₂ of 6.6 that is too damped to count as a plasmon. The lowest zero that is sharp, or has little loss, is the plasmon at 11.91 eV.", "Up to 8 eV, the mean ε₂ of the transitions between bands has local peaks of 49 at 0.6 eV and 19 at 3.0 eV. It is already over 1 at 0.3 eV, the lowest energy that is looked at, so no onset is given. A clear window, in which it stays under 1 just above the plasmon, is looked for only where the plasmon lies under 5 eV.", "Between 0.5 and 5 eV, a small sphere of it in water absorbs with its most prominent peak at 2.16 eV, where its cross-section for each volume is 30 μm² per μm³ and ε is −1.1 + 7.0i. By 5 eV that cross-section has risen further, to 83. The sphere's plasmon needs ε₁ near −3.5 and a small ε₂."]}, "run_times": {"this_property": ["r²SCAN single point with independent-particle optics (4 atoms, 9×9×9 k-mesh, 29 empty bands, k·p interpolation between the k-points): 2.0 min on 4 vCPUs (AMD EPYC)."]}}